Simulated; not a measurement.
{"formula": "CsNaGe2Br6", "space_group": "C2/c", "property": "electric field gradients and quadrupole couplings", "method": {"name": "r²SCAN+rVV10", "program": "dft", "known_error": "In our tests on 74 crystals, 83 quadrupole couplings of various elements lay typically 10% from the measured ones, and within 25% four times in five, though small ones can be far off."}, "notes": ["The gradients are for atoms at rest. Vzz is the tensor's principal value of largest size. A coupling is the size of eQVzz/h, for the isotope's tabulated quadrupole moment Q (Stone, IAEA, INDC(NDS)-0833, 2021). A site's number counts its element's sites in the structure's order.", "The remaining notes are on the crystal's structure and ground state.", "The gap of a halide in r²SCAN+rVV10 is typically 25 to 35% too narrow, by our tests."], "caution": "The crystal's structure or ground state is in some doubt; see the notes after the results.", "values": {"sites": {"Cs": {"Vzz_1e21_V_per_m2": 7.42, "asymmetry": 0.27, "isotope": "133Cs", "quadrupole_coupling_size_MHz": 0.616, "highest_NQR_line_MHz": 0.131}, "Na": {"Vzz_1e21_V_per_m2": -0.96, "asymmetry": 0.41, "isotope": "23Na", "quadrupole_coupling_size_MHz": 2.41, "highest_NQR_line_MHz": 1.24}, "Ge": {"Vzz_1e21_V_per_m2": -9.56, "asymmetry": 0.45, "isotope": "73Ge", "quadrupole_coupling_size_MHz": 45.3, "highest_NQR_line_MHz": 7.42}, "Br1": {"Vzz_1e21_V_per_m2": 31.0, "asymmetry": 0.13, "Vzz_axis": "towards a neighbouring Ge", "isotope": "79Br", "quadrupole_coupling_size_MHz": 232, "highest_NQR_line_MHz": 116}, "Br2": {"Vzz_1e21_V_per_m2": 26.8, "asymmetry": 0.16, "Vzz_axis": "towards a neighbouring Ge", "isotope": "79Br", "quadrupole_coupling_size_MHz": 200, "highest_NQR_line_MHz": 101}, "Br3": {"Vzz_1e21_V_per_m2": 32.3, "asymmetry": 0.02, "Vzz_axis": "towards a neighbouring Ge", "isotope": "79Br", "quadrupole_coupling_size_MHz": 241, "highest_NQR_line_MHz": 121}}}, "structure": {"cell": {"a": 8.981, "b": 17.511, "c": 11.132, "beta": 128.18}, "sites": [["Cs", "4e", 0, 0.0837, 0.25], ["Na", "4e", 0, 0.794, 0.25], ["Ge", "8f", 0.0461, 0.385, 0.1274], ["Br", "8f", 0.1291, 0.0812, 0.645], ["Br", "8f", 0.124, 0.2462, 0.1214], ["Br", "8f", 0.0867, 0.5764, 0.4374]], "relaxed_in": "r²SCAN+rVV10", "starting_structure": "a calculated one from the Alexandria database"}, "ground_state": {"method": "r²SCAN+rVV10", "program": "dft", "energy_above_hull_meV_per_atom": 58, "magnetic_order": "none"}, "notes_on_the_results": {"notes": ["By Löwdin's projections, Br1's p orbital along the axis of Vzz holds 1.55 electrons, and the two across it 1.89 each on average; Br2's p orbital along the axis of Vzz holds 1.59 electrons, and the two across it 1.91 each on average; Br3's p orbital along the axis of Vzz holds 1.54 electrons, and the two across it 1.89 each on average. These counts move charge from anions to cations, so they compare only between sites with like neighbours, and to about 0.03 electron. In our tests such counts followed large changes of a gradient, but not always those of about 10%.", "The remaining notes are on the crystal's structure and ground state.", "The crystal's relaxation moved far from the starting structure."]}, "run_times": {"this_property": ["r²SCAN+rVV10 single point with electric field gradients (20 atoms, 80 k-points): 30 s on 16 vCPUs (Intel Xeon).", "r²SCAN+rVV10 single point (20 atoms, 80 k-points): 32 s on 16 vCPUs (Intel Xeon).", "Together these used 17 vCPU-minutes."]}}